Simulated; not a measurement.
{"fragment": "Ir(CO)", "formula": "IrCO", "face": "Ir(100)", "about": "Part of a network of reactions for the thermal atomic layer deposition of Ir on itself. The slab was cut from the crystal at rev-vdW-DF2's lattice (a = 3.859 Å), and is 7.7 Å thick, with its lowest 60% of atoms held. In rev-vdW-DF2 its surface energy is 22% above that of the lowest face that was tried, (111). In rev-vdW-DF2's tests of this slab with Cl, CO and an adatom, a finer k-mesh than the energies' moved an energy of adsorption by up to 0.009 eV (0.5%), a wider cell (where the site was the same) by 0.02 eV (0.9%), and more held layers by 0.06 eV (3.3%), where the percentages are of those energies' mean size. This face is as it was cut. A real clean Ir(100) takes on a denser, nearly hexagonal top layer, which many adsorbates undo, and which wasn't calculated.", "method": "Plane-wave PAW DFT. rev-vdW-DF2 made the structures and vibrations, from starts that learned potentials proposed, and r²SCAN+rVV10, optB88-vdW and RPBE are single points on those structures. optB88-vdW is close kin to rev-vdW-DF2, so their agreement shows little, and RPBE has no dispersion, so it binds large fragments too weakly. A star marks what is adsorbed. Each fragment is alone in its cell on a clean face, where a film that grows is crowded and rough. Energies are electronic, with no zero-point energy unless they say so. The slab is Ir80, with its lowest 48 atoms held, in a cell of 1.19 nm² by 25 Å, with a dipole correction. Its k-mesh is 2×2 shifted for structures and 3×3 shifted for energies, which are extrapolated from a Gaussian smearing of 0.2 eV. Each energy had a search for lower electronic states. rev-vdW-DF2's also tested for a magnet, and the other methods have spin only where it found one. Free molecules and solids were relaxed in rev-vdW-DF2 too, in cells and meshes of their own, and each method has one cutoff for them and the slab. Atoms count as bonded within 1.22 times the sum of their covalent radii plus 0.1 Å, and hollows of different stacking aren't told apart. Wavenumbers are with the slab held still, so by the reduced mass the stretch of a bond to one of its atoms is too low, by up to about half where that atom is much the lighter.", "search": "The learned potential PET-MAD relaxed 112 starts, which were made by docking it at random sites. It then tried 64 changes to the lowest. Another learned potential relaxed 144 more starts. DFT relaxed 5 of the proposed structures.", "known_errors": ["Against 9 binding energies of H, O and small molecules on Ru, Rh and Ir, derived from measurements, the mean absolute error was 0.33 eV (29% of the mean size) in rev-vdW-DF2, 0.49 (43%) in r²SCAN+rVV10, 0.33 (29%) in optB88-vdW and 0.29 (25%) in RPBE. In rev-vdW-DF2, all of them were too strong. RPBE's error is mostly that of NH₃ and two alkanes, which it binds too weakly or not at all. In rev-vdW-DF2, 7 differences between them of over 0.2 eV (0.61 on average) were 25% off, and 100% had the right sign. So rev-vdW-DF2 missed our pass mark (0.2 eV and 25%, with differences under 50% off and 85% right in sign). Trends between faces are barely tested. No measured case had a halogen, a precursor or a large ligand, or was on Mo or a compound.", "In all 26 whole reactions that were checked against tabulated enthalpies (of metal halides, carbonyls and RuO₄), all four methods put the way from the gaseous precursor to the film too far uphill, by a mean 1.6 to 1.9 eV a molecule (47% to 57% of the mean size). Their spread doesn't show this error, and how it's shared among the steps is unknown.", "A random 75 early fragments were searched again, about three times as hard and from another seed. In rev-vdW-DF2 that found a state over 0.1 eV lower (3% of a mean formation energy) in 6 of them, by at most 0.8 eV. The larger ones among them had had about 50 to 65 starts on PET-MAD, where later ones have 112."], "first_starts_that_became_something_else_on_PET-MAD": {"Ir* + CO*": 3, "IrC* + O*": 2}, "formation_energy_eV": {"reaction": "Ir(solid) + CH4(g) + H2O(g) → Ir(CO)* + 3 H2(g)", "rev-vdW-DF2": 1.41, "r²SCAN+rVV10": 1.57, "optB88-vdW": 1.25, "RPBE": 1.51, "range": "0.32 eV, 22% of their mean size (0.32 eV without RPBE)", "signs": "agree"}, "in_rev-vdW-DF2": {"bonded": "Ir to 4 Ir", "bonds_to_the_slab_Å": {"Ir1–Ir(s)": [2.59, 2.59, 2.59, 2.63]}, "own_bonds_Å": {"Ir1–C2": 1.86, "C2–O3": 1.16}, "bader_charge_e": -0.02, "bader_charges_e": {"Ir1": 0.13, "C2": 0.93, "O3": -1.08}, "work_function_eV": {"clean": 5.81, "with_it": 5.8}, "d_band_centre_of_the_bonded_atoms_when_clean_eV": -2.02, "largest_move_of_a_slab_atom_Å": 0.07, "wavenumbers_cm-1": "27 49 91 99 134 382 418 492 1977", "structure_Å": "Ir1 0.00 0.00 1.76; C2 -0.85 0.87 3.17; O3 -1.39 1.42 4.04; Ir(s) 1.40 -1.41 0.04; Ir(s) 1.41 1.35 0.05; Ir(s) -1.35 -1.41 0.05; Ir(s) -1.38 1.38 0.05"}, "run_times": ["a search for a fragment's poses with the learned potential PET-MAD (83 atoms): 506 s on 16 vCPUs (AMD EPYC).", "relaxations with a learned potential, and not DFT (83 atoms): 26 s on one shared H100.", "rev-vdW-DF2 relaxation of a slab, 6 runs (80 to 83 atoms): 58 to 824 s each on 16 vCPUs (AMD EPYC, Intel Xeon).", "rev-vdW-DF2 single point on a slab, with a search for lower electronic states, 3 runs (80 to 83 atoms): 29 to 1,544 s each on 16 vCPUs (AMD EPYC, Intel Xeon).", "r²SCAN+rVV10 single point on a slab, with a search for lower electronic states, 2 runs (80 to 83 atoms): 193 to 405 s each on 16 vCPUs (AMD EPYC).", "optB88-vdW single point on a slab, with a search for lower electronic states, 2 runs (80 to 83 atoms): 49 to 138 s each on 16 vCPUs (AMD EPYC, Intel Xeon).", "RPBE single point on a slab, with a search for lower electronic states, 2 runs (80 to 83 atoms): 56 to 66 s each on 16 vCPUs (AMD EPYC).", "rev-vdW-DF2 force constants of an adsorbate by finite differences in the DFT code (83 atoms): 513 s on 16 vCPUs (AMD EPYC)."]}